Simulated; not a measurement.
{"formula": "C7H11CuI2N2", "space_group": "C2/m", "property": "spin–orbit splittings at the band edges", "method": {"name": "r²SCAN with spin–orbit coupling", "program": "dft", "known_error": "In our tests on 11 semiconductors with no atom heavier than tellurium, r²SCAN's split-off energies were typically 5% under the measured ones (in Carrier and Wei, arXiv:cond-mat/0403409), while its gaps are usually too narrow, and its spin splittings have had only one test against measurement (Sakano et al., arXiv:1205.3005)."}, "notes": ["The bands, and so the gap, were made self-consistent with spin–orbit coupling, with no atom moved.", "The crystal has an inversion, which with time reversal keeps every level twofold, so no band's spins are split.", "Coordinates of k are in the reciprocal axes of the conventional cell.", "The remaining notes are on the crystal's structure and ground state.", "r²SCAN binds monovalent Cu in halides too weakly against divalent Cu and the metal, by 0.3 to 0.5 eV for each Cu atom in our tests against measurement. So it makes the real CuCl, CuBr and CuI unstable, and halides with less Cu too stable.", "r²SCAN+rVV10 puts Cu's and Ag's filled d levels too high, so such a compound's gap is typically 0.6 to 1.1 eV too narrow, and can close."], "structure": {"cell": {"a": 19.377, "b": 6.445, "c": 8.738, "beta": 101.06}, "sites": [["N", "4i", 0.1794, 0, 0.8301], ["N", "4i", 0.26, 0, 0.0634], ["H", "4i", 0.0516, 0, 0.692], ["H", "4i", 0.1407, 0, 0.8952], ["H", "4i", 0.1978, 0, 0.4594], ["H", "4i", 0.2197, 0, 0.1225], ["H", "4i", 0.3108, 0, 0.1212], ["H", "4i", 0.355, 0, 0.8816], ["H", "4i", 0.3928, 0, 0.6369], ["H", "8j", 0.0707, 0.1363, 0.5286], ["H", "8j", 0.1653, 0.3643, 0.5116], ["Cu", "4g", 0, 0.2951, 0], ["C", "4i", 0.084, 0, 0.6028], ["C", "4i", 0.1605, 0, 0.6718], ["C", "4i", 0.2127, 0, 0.5855], ["C", "4i", 0.2473, 0, 0.9077], ["C", "4i", 0.2841, 0, 0.6597], ["C", "4i", 0.3008, 0, 0.8203], ["C", "4i", 0.3403, 0, 0.5647], ["I", "4i", 0.0869, 0, 0.1518], ["I", "4i", 0.4488, 0, 0.2099]], "relaxed_in": "r²SCAN+rVV10", "starting_structure": "a measured one from the Crystallography Open Database"}, "values": {"r²SCAN_gap_without_the_coupling_eV": 1.55, "r²SCAN_gap_with_the_coupling_eV": 1.49, "valence_top_at": "zone-boundary point k = (0, 0, 0.5)", "conduction_bottom_at": "zone-boundary point k = (1, 0, −0.5)", "valence_spin_splitting_meV": 0, "valence_spin_splitting_coefficient_α_eV_Å": 0, "conduction_spin_splitting_meV": 0, "conduction_spin_splitting_coefficient_α_eV_Å": 0}, "ground_state": {"method": "r²SCAN+rVV10", "program": "dft", "energy_above_hull_meV_per_atom": 127, "magnetic_order": "none"}, "notes_on_the_results": {"notes": ["Without the coupling, neither edge is a threefold level that lies clear of the other bands, so no split-off energy is given.", "The remaining notes are on the crystal's structure and ground state.", "Its volume ends 8% smaller than in the measured structure from which it began. The calculation leaves out thermal and zero-point expansion."]}, "run_times": {"this_property": ["r²SCAN single point, 2 runs (46 atoms): 8 s (25 k-points) and 14 s (80 k-points) on 16 vCPUs (AMD EPYC).", "r²SCAN single point with band energies, 2 runs (46 atoms, 25 k-points): 15 s (bands at 36 k-points) and 21 s (bands at 63 k-points) on 16 vCPUs (AMD EPYC).", "r²SCAN+SOC single point with band energies (46 atoms, 25 k-points, with a search for the band edges over many further k-points): 31 s on 16 vCPUs (AMD EPYC).", "Together these used 24 vCPU-minutes."]}}